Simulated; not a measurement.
{"formula": "SrGaO(BO3)", "space_group": "Pbam", "property": "lattice thermal conductivity", "of": {"temperature_K": 300}, "method": {"name": "harmonic phonons by finite displacements in r²SCAN", "program": "Our DFT code for the forces and phonopy 4.13 for the interpolation, with our own scripts for the force constants and sums", "known_error": "In our tests of r²SCAN, 11 of 136 crystals with a measured structure had an imaginary mode, and in 7 crystals whose lowest mode was at 20i to 73i cm⁻¹, VASP's lay within 9 cm⁻¹ of it."}, "notes": ["The remaining notes are on the crystal's structure and ground state.", "The gap in r²SCAN is typically 20 to 30% too narrow, by our tests."], "caution": "Some of these results are doubtful; see the notes after them.", "values": {"conductivity_W_per_m_K": null}, "structure": {"cell": {"a": 9.036, "b": 15.44, "c": 5.912}, "sites": [["Sr", "4g", 0.0726, 0.121, 0], ["Sr", "4h", 0.2138, 0.9796, 0.5], ["Ga", "8i", 0.0379, 0.6536, 0.2493], ["B", "4g", 0.2063, 0.425, 0], ["B", "4h", 0.0178, 0.1873, 0.5], ["O", "4g", 0.1547, 0.6454, 0], ["O", "4g", 0.1614, 0.9674, 0], ["O", "4h", 0.0294, 0.0993, 0.5], ["O", "4h", 0.1229, 0.6078, 0.5], ["O", "8i", 0.0105, 0.2309, 0.2956], ["O", "8i", 0.1406, 0.4034, 0.2037]], "relaxed_in": "r²SCAN", "starting_structure": "a calculated one from the Materials Project"}, "ground_state": {"method": "r²SCAN", "program": "our DFT code", "energy_above_hull_meV_per_atom": 5, "magnetic_order": "none"}, "notes_on_the_results": {"notes": ["No conductivity was calculated, since the Boltzmann equation needs every phonon to be real.", "There are imaginary modes at 4 of the 8 wavevectors that were calculated. The lowest calculated mode is 30i cm⁻¹ at Γ. It has 54% of its kinetic energy on O, 25% on Ga and 19% on Sr. O moves furthest. So the crystal would distort at 0 K, unless zero-point motion prevents it. Heat can make such a structure stable, which harmonic phonons can't show.", "The remaining notes are on the crystal's structure and ground state.", "The crystal's relaxation began in space group P2_12_12 with 56 atoms in the primitive cell, and ended within 0.03 Å of the higher symmetry of space group Pbam.", "The crystal lies 5 meV per atom above another structure of this formula, a measured one (COD 1511162) in space group Pccn."]}, "run_times": {"this_property": ["Our DFT code, r²SCAN single point, 211 runs: from 15 s (56 atoms, 32 k-points) to 4.8 min (112 atoms, 16 k-points) on 16 vCPUs, summing to 5.2 h.", "Our DFT code, r²SCAN DFPT permittivity and Born charges with their ground state (56 atoms, 12 k-points, further k-points of its own for the field's response): 84 s on 16 vCPUs (Intel Xeon).", "phonopy, phonon spectrum and thermal properties from given force constants (56 atoms): 13 s on 4 vCPUs (AMD EPYC).", "phonopy, phonon density of states from given force constants (56 atoms): 4 s on 4 vCPUs (AMD EPYC).", "Together these used 84 vCPU-hours."]}}